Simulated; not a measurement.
{"formula": "ZrCo2Pt", "space_group": "P4/mmm", "property": "electric field gradients and quadrupole couplings", "method": {"name": "r²SCAN", "program": "dft", "known_error": "These runs use the DFT code's usual PAW data, as the ground state did."}, "notes": ["The gradients are for atoms at rest. Vzz is the tensor's principal value of largest size. A coupling is the size of eQVzz/h, for the isotope's tabulated quadrupole moment Q (Stone, IAEA, INDC(NDS)-0833, 2021).", "Spin–orbit coupling is left out, which can move the gradients at and beside Pt. In our tests it moved some heavy elements' by next to nothing, and Bi's in Bi₂Se₃ by over half.", "We haven't compared a gradient at Pt with measurement, so the known error doesn't cover it.", "The gradients are those of the magnetic state, whose order, uneven filling of the orbitals or slight distortion can give a site a gradient or an asymmetry that the structure's symmetry forbids. Where it makes a site's atoms differ, the largest is given. An NQR line leaves out the hyperfine field of that order, which would split it.", "The remaining notes are on the crystal's structure and ground state.", "r²SCAN puts the magnetic metals Cr, Fe and Co too low in energy beside many of their compounds, so one that has been made can seem unstable, most of all where that element is among its competing phases.", "r²SCAN can give a metal moments that are too large, or that the real one lacks, and can choose the wrong order."], "caution": "Some of these results are doubtful; see the notes after them.", "structure": {"cell": {"a": 3.844, "c": 3.86}, "sites": [["Zr", "1a", 0, 0, 0], ["Co", "2e", 0, 0.5, 0.5], ["Pt", "1c", 0.5, 0.5, 0]], "relaxed_in": "r²SCAN", "starting_structure": "a calculated one from the Alexandria database"}, "values": {"sites": {"Zr": {"Vzz_1e21_V_per_m2": 2.06, "asymmetry": 0.0, "isotope": "91Zr", "quadrupole_coupling_size_MHz": 8.75, "highest_NQR_line_MHz": 2.63}, "Co": {"Vzz_1e21_V_per_m2": 4.73, "asymmetry": 0.27, "isotope": "59Co", "quadrupole_coupling_size_MHz": 48.0, "highest_NQR_line_MHz": 10.2}, "Pt": {"Vzz_1e21_V_per_m2": -13.6, "asymmetry": 0.0, "Vzz_axis": "along c"}}}, "ground_state": {"method": "r²SCAN", "program": "dft", "energy_above_hull_meV_per_atom": 151, "magnetic_order": "ferromagnetic"}, "notes_on_the_results": {"notes": ["By Löwdin's projections in the DFT code, Pt's d orbitals hold 8.95 electrons, and dxy + dx²−y² − (dxz + dyz)/2 − dz² is −0.04, with z along the axis of Vzz. These counts move charge from anions to cations, so they compare only between sites with like neighbours, and to about 0.03 electron. A positive imbalance makes Vzz more positive, but uneven p orbitals, which aren't counted, often outweigh it.", "The gradient at Pt is what is left of large parts that cancel.", "At Zr and Co, a coarser mesh of k-points may change the gradient by up to a quarter, or by 0.04 × 10²¹ V/m² where it is small."]}, "run_times": {"this_property": ["r²SCAN single point with electric field gradients (4 atoms, 17,640 k-points, spin-polarised): 42 s on 16 vCPUs (Intel Xeon).", "r²SCAN single point with electric field gradients on a coarser k-mesh as a check (4 atoms, 6,750 k-points, spin-polarised): 97 s on 4 vCPUs (Intel Xeon).", "r²SCAN single point (4 atoms, 3,456 k-points, spin-polarised): 3.1 min on 4 vCPUs (Intel Xeon).", "Together these used 30 vCPU-minutes."]}}